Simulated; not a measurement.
{"title": "The residual resistivity of Co (hcp) with O between the sites, 3.1 for each 100 of all its sites", "composition, at.%": {"Co": 97.0, "O": 3.0}, "the perfect crystal": "Co (hcp), P6_3/mmc (194)", "series": ["The residual resistivity of Co (hcp) with O between the sites", "The residual resistivity of Co (hcp) with defects, about 3 for each 100 of all the crystal's sites", "The residual resistivity of conductors with O between the sites, about 3 for each 100 of all the crystal's sites"], "method": "The Kubo–Greenwood formula, summed by our own script on the levels and velocities of plane-wave PAW DFT in VASP 6.6.1, in PBEsol, r²SCAN and LDA, all on structures that PBEsol relaxed at 520 eV on 2×2×2 k-points. Each method has one self-consistent run on each cell, on 8 other inequivalent k-points, at 400 eV, with a Gaussian smearing of 0.1 eV and the PBE PAW datasets O and Co. The moments are collinear and began parallel, but were free to turn over, and no other magnetic order was tried. Each spin's resistivity is fitted alone, and the two are combined in parallel, as if no spin flipped. PBEsol comes first, since r²SCAN tends to overestimate metals' moments. A periodic cell conducts perfectly by itself, so each one's conductivity, as a mean over directions, was summed with an added scattering rate η of 0.1 to 0.5 eV (a Lorentzian's half width), and fitted to 1/(ρ + aη) + cη. The result is the cells' mean ρ, and the extrapolation is our own. The atoms are at rest, so it leaves out phonons, as well as grain boundaries, surfaces, spin–orbit coupling and localisation beyond the cell.", "structures found by": "Three supercells of different shapes each had 192 Co sites. In each, 6 O atoms were put at random, but at least 2.45 Å apart, on images of one place. That place is the lowest that the learned potential PET-MAD found for a lone one, by relaxing it from 4 holes and points between neighbours. Each cell was shaken and relaxed on PET-MAD, and PBEsol then relaxed its atoms and its cell. The disorder is frozen in, and wasn't annealed. We didn't calculate whether the crystal would hold so much, or would hold it in this form, so a real film may instead have other defects, clusters or a second phase.", "our tests": "We compared about 680 of our results with about 3 defects for each 100 sites, in PBEsol, with the dilute limit by another method and program, which they needn't match exactly. In hosts with ample carriers, about 530 defects with no spin gave a median of 0.99 times that limit, with four fifths between 0.78 and 1.22 times, and all between 0.3 and 2.5. Another 70 weak scatterers, whose limit is under 5 µΩ·cm, gave 0.8 to 2.3 times, and 34 that were run with spin 0.2 to 1.9. In semimetals and other hosts with few carriers, 46 gave 0.1 to 3.3 times. That leaves out the cases that we call unresolved and ten whose guests lay in another place, and no larger amount was compared. The functionals share these errors, so their spread is no bound on them.", "lab check": "This method narrowly passed its lab check on crystals. r²SCAN (or PBEsol, for three with moments) was off by a factor of 1.32 on average, where our limit for passing is 1.35, against the measured residual resistivities of 21 crystals with 2 to 26% of vacancies or solutes. It gave 0.6 to 1.3 times the measured value, but 3.5 times for one nitride whose perfect crystal is unstable. It put in the right order all ten pairs that differ only in amount, and whose measured values differ by over 20%. None had interstitials or exchanged atoms, and none was of NiAl, TiN, Ru, Mo, Rh or Ir.", "doubts": ["Its moments began parallel, and its electrons' spins never flip. Unaligned moments or spin–orbit coupling could raise the value. r²SCAN tends to overestimate metals' moments.", "Some of these results are doubtful; see the notes after them."], "results": {"PBEsol": {"the residual resistivity, in µΩ·cm": 37.6, "the same from each cell alone, µΩ·cm": [36.3, 36.9, 39.7], "the same from η of 0.2 to 0.6 eV, µΩ·cm": 41.7, "the same for each spin alone, along the starting moments and against them, as a mean over the cells with spin, µΩ·cm": [95, 62], "the same for the perfect crystal, which should give zero, µΩ·cm": 0.3, "the perfect crystal's for each spin alone, µΩ·cm": [0.3, 3.0], "states at the Fermi level, per eV and atom": 0.87, "the perfect crystal's states there": 0.84, "mean and largest size of an atom's moment, μB": [1.54, 1.68], "each cell's net moment and the sum of its atoms' moments' sizes, μB": [[303.7, 303.7], [304.3, 304.3], [304.2, 304.2]]}, "r²SCAN": {"the residual resistivity, in µΩ·cm": 28.7, "the same from each cell alone, µΩ·cm": [32.2, 27.9, 25.9], "the same from η of 0.2 to 0.6 eV, µΩ·cm": 31.7, "the same for each spin alone, along the starting moments and against them, as a mean over the cells with spin, µΩ·cm": [46, 77], "the same for the perfect crystal, which should give zero, µΩ·cm": 0.0, "the perfect crystal's for each spin alone, µΩ·cm": [0.0, 4.3], "states at the Fermi level, per eV and atom": 0.74, "the perfect crystal's states there": 0.76, "mean and largest size of an atom's moment, μB": [1.75, 1.86], "each cell's net moment and the sum of its atoms' moments' sizes, μB": [[345.6, 345.6], [346.4, 346.4], [347.2, 347.2]]}, "LDA": {"the residual resistivity, in µΩ·cm": 39.7, "the same from each cell alone, µΩ·cm": [37.4, 39.6, 42.0], "the same from η of 0.2 to 0.6 eV, µΩ·cm": 44.0, "the same for each spin alone, along the starting moments and against them, as a mean over the cells with spin, µΩ·cm": [110, 61], "the same for the perfect crystal, which should give zero, µΩ·cm": 0.6, "the perfect crystal's for each spin alone, µΩ·cm": [0.8, 2.5], "states at the Fermi level, per eV and atom": 0.92, "the perfect crystal's states there": 0.88, "mean and largest size of an atom's moment, μB": [1.47, 1.64], "each cell's net moment and the sum of its atoms' moments' sizes, μB": [[289.6, 289.6], [290.5, 290.5], [291.0, 291.0]]}}, "the methods' range, as % of their mean": 31, "the resistivity over the number of defects for each 100 of all the sites, µΩ·cm": {"PBEsol": 12, "r²SCAN": 9.2, "LDA": 13}, "each element's rough share of the states at the Fermi level within the atoms' spheres, in PBEsol, %": {"Co": 99, "O": 1}, "the relaxed cells, in PBEsol": {"density, g/cm³": 9.3, "the perfect crystal's density, g/cm³": 9.47, "swelling over the perfect crystal with as many sites, % by volume (unsure by 0.5 points or more)": 2.7, "a guest's mean number of host atoms within 1.25 times its distance from the second nearest": {"Co": 6.0}, "the largest principal strain of any cell against the perfect crystal, at equal volumes, % (unsure by up to 2 points)": 0.4, "rms move of the atoms from their sites, Å": 0.07, "shortest and typical distance from an atom of the first element to the nearest of the second, Å": {"O–O": [4.3, 4.85], "O–Co": [1.86, 1.87], "Co–Co": [2.26, 2.4]}}, "the first cell": {"vectors, Å": [[11.147, 2.148, 3.987], [4.954, 0.001, -11.96], [-2.475, 12.877, 0.0]], "atoms, Å": [["O", -0.02, 12.89, -1.99], ["O", 3.72, 10.73, -3.99], ["O", 8.67, 6.44, -9.98], ["O", 6.21, 2.15, 2.02], ["O", 7.44, 8.58, 2.01], ["O", 3.7, 6.44, -9.96], ["Co", 4.92, 1.43, -10.94], ["Co", 6.17, 0.71, -8.97], ["Co", 1.24, 3.59, -3.01], ["Co", 2.48, 2.9, -1.0], ["Co", 6.18, 3.55, -10.96], ["Co", 7.4, 2.85, -8.96], ["Co", 5.03, 5.65, -11.03], ["Co", 6.18, 4.96, -8.94], ["Co", 3.72, 8.01, -11.0], ["Co", 5.03, 7.22, -8.89], ["Co", 3.71, 3.56, -6.96], ["Co", 4.96, 2.87, -4.99], ["Co", 3.73, 3.6, -3.01], ["Co", 4.97, 2.89, -1.02], ["Co", 3.68, 3.54, 0.97], ["Co", 9.8, 2.89, -8.88], ["Co", 2.46, 5.71, -6.96], ["Co", 3.72, 5.01, -4.99], ["Co", 2.49, 5.72, -3.01], ["Co", 3.73, 5.01, -1.04], ["Co", 2.39, 5.65, 0.91], ["Co", 8.65, 4.9, -8.89], ["Co", 1.24, 7.85, -3.0], ["Co", 2.48, 7.15, -1.03], ["Co", 6.19, 7.91, -10.98], ["Co", 7.35, 7.22, -8.89], ["Co", -0.01, 9.98, -3.02], ["Co", 1.23, 9.28, -0.99], ["Co", 4.95, 10.03, -10.94], ["Co", 6.18, 9.32, -8.95], ["Co", 3.7, 12.16, -10.94], ["Co", 4.95, 11.45, -8.96], ["Co", 6.19, 3.57, -6.96], ["Co", 7.43, 2.86, -4.97], ["Co", 6.21, 3.59, -3.0], ["Co", 7.46, 2.87, -1.03], ["Co", 6.22, 3.67, 0.91], ["Co", 12.5, 2.92, -8.88], ["Co", 4.96, 5.71, -6.96], ["Co", 6.2, 5.0, -4.98], ["Co", 4.97, 5.72, -3.01], ["Co", 6.23, 5.02, -1.05], ["Co", 5.05, 5.66, 0.91], ["Co", 11.16, 5.0, -8.94], ["Co", 3.71, 7.86, -6.97], ["Co", 4.96, 7.14, -4.98], ["Co", 3.72, 7.83, -2.99], ["Co", 4.96, 7.15, -1.04], ["Co", 3.71, 8.0, 0.92], ["Co", 9.96, 7.2, -8.85], ["Co", 2.46, 10.01, -6.99], ["Co", 3.71, 9.18, -5.05], ["Co", 2.38, 9.94, -2.93], ["Co", 3.72, 9.31, -1.01], ["Co", 2.46, 10.04, 1.0], ["Co", 8.65, 9.35, -8.94], ["Co", 1.22, 12.17, -7.0], ["Co", 2.39, 11.5, -5.08], ["Co", 1.32, 12.13, -3.07], ["Co", 2.52, 11.44, -0.98], ["Co", 1.23, 12.16, 1.01], ["Co", 7.42, 11.44, -8.97], ["Co", 2.49, 1.56, -3.07], ["Co", 3.82, 0.78, -0.95], ["Co", 7.41, 1.43, -10.95], ["Co", 6.15, 13.57, -8.95], ["Co", 8.65, 3.57, -6.93], ["Co", 9.91, 2.86, -4.97], ["Co", 8.69, 3.59, -3.0], ["Co", 9.92, 2.86, -1.01], ["Co", 8.72, 3.59, 0.98], ["Co", 9.92, 2.86, 2.99], ["Co", 7.42, 5.72, -6.94], ["Co", 8.67, 5.01, -4.97], ["Co", 7.45, 5.72, -3.01], ["Co", 8.69, 5.01, -1.02], ["Co", 7.47, 5.69, 0.96], ["Co", 8.69, 5.0, 2.99], ["Co", 6.19, 7.89, -6.94], ["Co", 7.43, 7.15, -4.97], ["Co", 6.22, 7.86, -3.0], ["Co", 7.45, 7.14, -1.03], ["Co", 6.13, 7.82, 0.89], ["Co", 12.38, 7.01, -8.92], ["Co", 4.96, 10.02, -6.98], ["Co", 6.23, 9.28, -4.98], ["Co", 5.07, 9.96, -2.93], ["Co", 6.21, 9.3, -1.01], ["Co", 4.93, 10.05, 0.98], ["Co", 11.04, 9.37, -8.89], ["Co", 3.72, 12.17, -7.0], ["Co", 5.06, 11.52, -5.05], ["Co", 3.74, 12.29, -2.93], ["Co", 4.98, 11.46, -0.99], ["Co", 3.72, 12.14, 0.99], ["Co", 9.91, 11.45, -8.96], ["Co", 4.95, 1.43, -6.98], ["Co", 6.2, 0.76, -5.01], ["Co", 4.99, 1.47, -3.02], ["Co", 3.75, 13.62, -1.0], ["Co", 4.86, 1.37, 0.96], ["Co", 8.66, 13.48, -8.88], ["Co", 11.13, 3.57, -6.94], ["Co", 12.38, 2.86, -4.97], ["Co", 11.15, 3.58, -2.99], ["Co", 12.38, 2.87, -1.02], ["Co", 11.13, 3.59, 0.97], ["Co", 1.13, 0.78, -0.92], ["Co", 9.9, 5.71, -6.94], ["Co", 11.14, 5.0, -4.97], ["Co", 9.92, 5.73, -3.0], ["Co", 11.15, 5.01, -1.01], ["Co", 9.94, 5.71, 0.98], ["Co", 0.0, 2.87, -1.01], ["Co", 8.66, 7.89, -6.93], ["Co", 9.9, 7.15, -4.96], ["Co", 8.68, 7.87, -2.99], ["Co", 9.93, 7.14, -1.02], ["Co", 8.78, 7.81, 0.92], ["Co", 9.95, 7.13, 2.98], ["Co", 7.42, 10.02, -6.96], ["Co", 8.67, 9.3, -4.96], ["Co", 7.46, 10.02, -2.99], ["Co", 8.69, 9.3, -1.01], ["Co", 7.44, 10.13, 0.93], ["Co", 8.78, 9.38, 3.04], ["Co", 6.21, 12.17, -6.98], ["Co", 7.45, 11.45, -4.98], ["Co", 6.25, 12.19, -2.99], ["Co", 7.44, 11.46, -1.01], ["Co", 6.21, 12.18, 1.0], ["Co", 7.43, 11.49, 3.01], ["Co", 7.42, 1.43, -6.97], ["Co", 6.2, 13.61, -4.98], ["Co", 7.46, 1.46, -3.0], ["Co", 6.23, 13.59, -1.02], ["Co", 7.54, 1.38, 0.93], ["Co", 6.22, 13.58, 3.01], ["Co", 13.63, 3.58, -6.95], ["Co", 3.7, 0.71, -8.96], ["Co", 13.62, 3.58, -2.99], ["Co", 3.71, 0.74, -5.01], ["Co", 12.37, 5.68, -6.95], ["Co", 13.61, 4.99, -4.97], ["Co", 12.38, 5.72, -2.99], ["Co", 2.47, 2.89, -5.0], ["Co", 11.13, 7.87, -6.93], ["Co", 12.34, 7.13, -4.95], ["Co", 11.15, 7.88, -2.99], ["Co", 1.24, 5.0, -4.99], ["Co", 11.17, 7.87, 0.98], ["Co", 1.24, 4.99, -1.04], ["Co", 9.88, 10.03, -6.94], ["Co", 11.12, 9.31, -4.97], ["Co", 9.92, 10.02, -2.98], ["Co", 11.14, 9.29, -1.0], ["Co", 9.94, 10.04, 0.98], ["Co", 0.02, 7.15, -1.02], ["Co", 8.67, 12.14, -6.95], ["Co", 9.91, 11.45, -4.97], ["Co", 8.68, 12.17, -3.0], ["Co", 9.9, 11.45, -1.01], ["Co", 8.66, 12.17, 0.99], ["Co", -1.23, 9.32, -1.0], ["Co", 9.89, 1.42, -6.95], ["Co", 8.67, 13.59, -4.98], ["Co", 7.44, 14.32, -3.0], ["Co", 8.66, 13.59, -1.03], ["Co", 7.44, 14.31, 0.99], ["Co", 8.65, 13.59, 3.01], ["Co", 14.85, 5.67, -6.98], ["Co", 4.94, 2.84, -8.96], ["Co", 13.51, 7.78, -7.01], ["Co", 3.7, 4.87, -8.9], ["Co", 12.34, 10.05, -6.96], ["Co", 2.36, 7.21, -8.9], ["Co", 12.36, 10.03, -2.98], ["Co", 2.47, 7.13, -4.99], ["Co", 11.14, 12.17, -6.96], ["Co", 12.36, 11.47, -4.98], ["Co", 11.14, 12.17, -2.99], ["Co", 1.2, 9.28, -5.0], ["Co", 9.91, 14.3, -6.95], ["Co", 11.14, 13.6, -4.99], ["Co", 9.9, 14.31, -3.0], ["Co", -0.01, 11.44, -5.02], ["Co", 9.82, 14.25, 0.91], ["Co", 0.01, 11.34, -0.93], ["Co", 13.61, 12.19, -6.96], ["Co", 3.7, 9.35, -8.94], ["Co", 12.37, 14.32, -6.96], ["Co", 2.46, 11.45, -8.97]]}, "notes_on_the_results": {"doubts": ["The methods differ by over 30%."]}, "run_times": ["relaxations with the learned potential PET-MAD, and not DFT, 5 runs (57 to 198 atoms): 23 to 40 s each on 4 vCPUs (AMD EPYC, Intel Xeon).", "PBEsol test for moments, in VASP, 4 runs (192 to 198 atoms): 2,375 to 2,789 s each on 32 vCPUs (AMD EPYC, Intel Xeon).", "PBEsol relaxation, in VASP, 8 runs (192 to 198 atoms): 1,416 to 8,090 s each on 32 vCPUs (AMD EPYC, Intel Xeon).", "r²SCAN single point with optical matrix elements, in VASP, 6 runs (192 to 198 atoms): 5,878 to 16,415 s each on 32 vCPUs (AMD EPYC, Intel Xeon).", "PBEsol single point with optical matrix elements, in VASP, 6 runs (192 to 198 atoms): 4,151 to 13,838 s each on 32 vCPUs (AMD EPYC).", "LDA single point with optical matrix elements, in VASP, 6 runs (192 to 198 atoms): 5,958 to 28,851 s each on 32 vCPUs (AMD EPYC, Intel Xeon)."]}